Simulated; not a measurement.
{"formula": "SrCaPdAl", "space_group": "R3m", "property": "one free layer's structure and bands, and the energy to peel it off the crystal", "method": {"name": "r²SCAN+rVV10", "program": "dft", "known_error": "Layers with moments or a Hubbard U are all but untested against measurement, and in our tests of r²SCAN+rVV10 on others its exfoliation energies lay within the wide scatter of measurements for three crystals and 35% under the one measurement for a fourth, and of gapless layers only graphene has been compared, whose work function it put 0.3 eV too low."}, "notes": ["The layer is polar, so its work functions are for its lower face and then its upper one, by the heights in its structure.", "The layer's values leave out spin–orbit coupling.", "r²SCAN can give a metal moments that the real one lacks, so the layer's may be false, and so may the bands that it has with them.", "The layer was relaxed with about 14 Å of vacuum between its images, keeping its symmetry, and wasn't tested for distortions or unstable vibrations. Its cell is converged to about 0.3% by its stress, with any steps made between relaxations in fixed cells.", "The space group and the ground state are the bulk crystal's, as are the sizes of the errors in the later notes, though their warnings about the method hold for the layer too."], "caution": "Some of these results are doubtful; see the notes after them.", "structure": {"free_layer": {"layer_group_in_its_standard_setting": "p3m1", "cell": {"a": 4.391, "b": 4.391, "gamma": 120.0}, "columns": ["element", "x", "y", "height_Å"], "atoms": [["Sr", 0.0, 0.0, -1.957], ["Ca", 0.0, 0.0, 1.957], ["Pd", 0.3333, 0.6667, 0.175], ["Al", 0.6667, 0.3333, 0.132]], "relaxed_in": "r²SCAN+rVV10"}, "bulk_crystal": {"cell": {"a": 4.327, "c": 23.382}, "sites": [["Sr", "3a", 0, 0, 0], ["Ca", "3a", 0, 0, 0.1778], ["Pd", "3a", 0, 0, 0.4278], ["Al", "3a", 0, 0, 0.7614]], "relaxed_in": "r²SCAN+rVV10", "starting_structure": "a calculated one from the Alexandria database"}}, "values": {"exfoliation_energy_meV_per_Å2": 43.1, "exfoliation_energy_meV_per_atom": 175, "exfoliation_energy_from_a_better_stacking_meV_per_Å2": 43.6, "layer_band_gap_eV": 0.0, "layer_states_at_fermi_level_per_eV_per_atom": 0.82, "layer_work_function_eV": [2.97, 2.72], "layer_step_in_vacuum_level_eV": 0.24, "layer_magnetic_order": "ferromagnetic", "layer_net_moment_μB_per_formula_unit": 0.04, "layer_thickness_between_outermost_nuclei_Å": 3.91, "layer_strain_when_freed_percent": 1.5, "layer_spacing_in_the_crystal_Å": 7.79, "shortest_contact_between_layers_Å": 4.41}, "ground_state": {"method": "r²SCAN+rVV10", "program": "dft", "energy_above_hull_meV_per_atom": 88, "magnetic_order": "none"}, "notes_on_the_results": {"notes": ["Those differ slightly, which adds to the error of any difference between the runs, and can by itself fail a check.", "By an estimate from runs of rigid layers, the crystal would gain 0.5 meV/Å² by sliding its layers to another stacking.", "Unlike the crystal, the free layer has moments, from a start with parallel spins, which alone was tried.", "The shortest contact between the crystal's layers is Sr–Ca, which may be partly a chemical bond, unlike those in the van der Waals crystals of our tests."]}, "run_times": {"this_property": ["r²SCAN+rVV10 single point, 4 runs (4 atoms, 1,521 k-points): 40 to 58 s each on 4 vCPUs (AMD EPYC), summing to 3.4 min.", "r²SCAN+rVV10 single point (4 atoms, 1,521 k-points): 32 s on 16 vCPUs (AMD EPYC).", "r²SCAN+rVV10 single point, 4 runs (4 atoms, 169 k-points, cell with vacuum): from 18 s to 91 s (spin-polarised) on 4 vCPUs (AMD EPYC), summing to 4.2 min.", "r²SCAN+rVV10 relaxation in a fixed cell, 3 runs (4 atoms, 169 k-points, spin-polarised, cell with vacuum): from 60 s (4 steps) to 76 s (3 steps) on 16 vCPUs (AMD EPYC), summing to 3.3 min.", "r²SCAN+rVV10 single point with band energies (4 atoms, 169 k-points, bands at 111 k-points, spin-polarised, cell with vacuum): 29 s on 16 vCPUs (AMD EPYC).", "Together these used 1.7 vCPU-hours."]}}